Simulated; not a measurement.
{"formula": "Zr6Nb2O17", "space_group": "C2", "property": "a calculation that gave no result", "of": {"calculation": "a search for hops in a learned potential", "settings": {"ion": "O", "by": "interstitial"}}, "method": {"name": "a search for hops in a learned potential, for the crystal as relaxed in r²SCAN", "program": "UPET 0.3.1, and the DFT code"}, "notes": ["The remaining notes are on the crystal's structure and ground state.", "In a wide-gap oxide of Ti, V, Nb, Ta, Mo or W, the gap in r²SCAN is typically 0 to 15% below the measured edge of absorption, by our tests."], "structure": {"cell": {"a": 41.522, "b": 5.25, "c": 4.98, "beta": 95.91}, "sites": [["Zr", "2a", 0, 0.0031, 0], ["Zr", "2b", 0, 0.5, 0.5], ["Zr", "4c", 0.0648, 0.1277, 0.5385], ["Zr", "4c", 0.1271, 0.1965, 0.1274], ["Zr", "4c", 0.1275, 0.6921, 0.6042], ["Zr", "4c", 0.1903, 0.619, 0.19], ["Zr", "4c", 0.2484, 0.6994, 0.7353], ["Nb", "4c", 0.0653, 0.6298, 0.0794], ["Nb", "4c", 0.1877, 0.123, 0.652], ["O", "4c", 0.0233, 0.1755, 0.714], ["O", "4c", 0.0261, 0.6708, 0.8329], ["O", "4c", 0.0355, 0.3503, 0.2539], ["O", "4c", 0.0353, 0.8379, 0.3024], ["O", "4c", 0.083, 0.3192, 0.8979], ["O", "4c", 0.0843, 0.8054, 0.782], ["O", "4c", 0.0955, 0.4299, 0.3828], ["O", "4c", 0.0953, 0.9146, 0.2876], ["O", "4c", 0.1412, 0.0484, 0.7807], ["O", "4c", 0.1426, 0.5429, 0.9688], ["O", "4c", 0.1583, 0.3898, 0.4426], ["O", "4c", 0.1586, 0.8987, 0.3482], ["O", "4c", 0.1957, 0.257, 0.0025], ["O", "4c", 0.1969, 0.787, 0.8265], ["O", "4c", 0.2178, 0.3982, 0.5193], ["O", "4c", 0.2192, 0.9241, 0.4155], ["O", "4c", 0.244, 0.5597, 0.1065]], "relaxed_in": "r²SCAN", "starting_structure": "a calculated one from the Materials Project"}, "ground_state": {"method": "r²SCAN", "program": "dft", "energy_above_hull_meV_per_atom": 20, "magnetic_order": "none"}, "notes_on_the_results": {"notes": ["No barrier is given for interstitial O, since the search in the learned potential failed to reach the saddle of a hop that may decide the barrier, and a second search, in PET-OMat, gave no sound path either. So DFT had no sound path to calculate. The search ran in the learned potential PET-MAD, in a supercell of 100 atoms that repeats every 7.2 Å, with the crystal's lattice held. The interstitial and its saddles were then relaxed again in a cell of 300 atoms (10.5 Å), whose energies are given. The potential has no notion of charge. In PET-MAD the perfect supercell is slightly unstable: relaxed from small random shifts, its atoms end up to 0.36 Å from their sites, and its energy falls by 0.7 meV per atom, or 0.07 eV in all. The hops are those of the distorted supercell, with one of each kind standing for the rest. The interstitial can rest in several forms. Form A is at (0.40, 0.82, 0.19), with 3 Zr at 2.15 to 2.46 Å and 1 O at 1.44 Å. Form B, which is 0.10 eV higher, is at (0.54, 0.51, 0.15), with 1 Nb at 2.15 Å, 2 Zr at 2.15 to 2.29 Å and 1 O at 1.47 Å. Form C, which is 0.11 eV higher, is a pair of O atoms 2.69 Å apart that share one O3 site. Form D, which is 0.14 eV higher, is at (0.54, 0.02, 0.43), with 2 Zr at 2.13 to 2.18 Å and 1 O at 1.47 Å. Form E, which is 0.14 eV higher, is a pair of O atoms 2.65 Å apart that share one O4 site. Form H, which is 0.36 eV higher, is at (0.03, 0.74, 0.59), with 2 Zr at 2.07 to 2.40 Å and 1 O at 1.45 Å. Form J, which is 0.29 eV higher, is at (0.01, 0.84, 0.34), with 2 Zr at 2.12 to 2.15 Å and 1 O at 1.39 Å. Form F is 0.17 eV higher, G is 0.17 eV higher, I is 0.29 eV higher and K is 0.32 eV higher. Energies are counted from the interstitial's lowest form. The interstitial's lowest hops are one from form B to form J, in which 2 atoms move together, by 1.20 and 0.99 Å, with its saddle at 0.69 eV; one from form C to form J, in which 3 atoms move, but not in step, by 1.20, 0.99 and 0.85 Å, at 0.71 eV; one from form C to form H, in which 3 atoms move, but not in step, by 1.52, 1.20 and 0.85 Å, at 0.89 eV; one from form B to form H, in which 2 atoms move, but not in step, by 1.52 and 1.20 Å, at 0.90 eV; one from form D to form H, of 1.46 Å, at 1.08 eV. Of 120 candidate hops, 12 were followed to a saddle. As the potential relaxes them, without DFT, the hops that it followed to a saddle cross the crystal along b at 1.29 eV, which is at best an upper limit. That figure doesn't count as a value. Halfway along, and roughly relaxed by the potential in the smaller cell, one hop whose saddle wasn't reached lies at 0.41 eV. The search broke down there, so that is no result. Its band had its highest image at 9.71 eV when given up, which is no result either. The search was then repeated with PET-OMat as the potential. As the potential relaxes them, without DFT, the hops that it followed to a saddle cross the crystal along c at 0.96 eV, which is at best an upper limit. That figure doesn't count as a value. Halfway along, and roughly relaxed by the potential in the smaller cell, 2 hops whose saddles weren't reached lie at 0.43 eV and 0.44 eV. The search broke down there, so that is no result. Every barrier, place, length and energy here, but the perfect crystal's, comes from structures that the learned potential relaxed and DFT didn't. Fixed settings of the search for hops, unless a run says otherwise: BFGS relaxes the defect's forms to 0.015 eV/Å or for 150 steps, whichever comes first. Each hop is first relaxed halfway along, in up to 5 of the roomiest ways past the atoms in between. Only hops that may bear on a barrier, and a few more, get a band, by one of those ways. Another way gets one only if its middle lies below that band's top, so a lower way can be missed. A band starts with 5 to 9 images between its ends, and has springs of 1 eV/Å² and the improved tangent. FIRE moves it to 0.3 eV/Å or for 25 steps, and then, with its top image climbing and looser limits for the others, to 0.04 eV/Å or for 80 steps. A band that passes a resting place is split there. A top image that hasn't settled is then moved on its own, by BFGS. A hop is given up if its ends relax to other places, if over 0.12 eV/Å is left on its top image, or if an atom jumps over 2.2 Å between images. In a larger cell BFGS relaxes each form and saddle to 0.01 eV/Å or for 110 steps, with a saddle kept from moving along its unstable mode, or along its band if none is found. It counts as lost there if its fastest atom's distance to one of its 4 nearest neighbours changes by over 0.3 Å. Any band still running 120 minutes into the search is stopped, and so is any relaxation at 180 minutes. Fixed settings of the denser bands in PET-MAD: up to 12 hops that still have no saddle, and may decide the easiest path or the barrier that was asked for, get such bands from two starts, and keep the lower. Those have 7 to 35 images between their ends, whatever number the run has set, and springs of 5 eV/Å². FIRE moves them whole for up to 250 steps, and only then do their top images climb, by BFGS. They are given up 220 minutes into the search, and in this potential the search's other two limits on time are 180 minutes longer than usual. Within one search, any second potential only recalculates the energies, with no atom moved, and its figures aren't given here."]}, "run_times": {"this_calculation": ["The learned potential PET-MAD, relaxations and nudged elastic bands for an interstitial's hops, then single points of the smaller cell in PET-OMat (101 atoms, at least 12 paths, minima and saddles relaxed again with 301 atoms): 5.1 h on 16 vCPUs (Intel Xeon).", "The learned potential PET-OMat, relaxations and nudged elastic bands for an interstitial's hops, then single points of the smaller cell in PET-MAD (101 atoms, at least 24 paths, minima and saddles relaxed again with 301 atoms): 5.1 h on 16 vCPUs (AMD EPYC).", "Together these used 164 vCPU-hours."]}}